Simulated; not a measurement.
{"formula": "BaLaAlO4", "space_group": "P2_12_12_1", "property": "infrared spectrum", "method": {"name": "r²SCAN, from the harmonic vibrations at Γ and the Born charges", "program": "dft", "known_error": "In our tests of r²SCAN on 200 measured infrared and Raman lines of 41 crystals, half of the frequencies were within 1.6% and nine in ten within 7%, soft ones worst, but no intensity was compared with a measurement."}, "notes": ["By symmetry, the optical modes are 21A, seen in Raman spectra alone; and 20B1 + 20B2 + 20B3, seen in both Raman and infrared spectra.", "Only a few kinds of bond are examined in naming a mode's motion, so it may also stretch others.", "The lines are at their harmonic, transverse frequencies. Stability away from Γ wasn't calculated. Intensities are areas, averaged over directions and for a mole of the formula as it's written. A relative one has the largest as 100, and is null where symmetry forbids the line. Brackets give the direction of the field that is absorbed. Only the main shares of the kinetic energy are given.", "The remaining notes are on the crystal's structure and ground state.", "The gap in r²SCAN is typically 20 to 30% too narrow, by our tests."], "caution": "Some of these results are doubtful; see the notes after them.", "structure": {"cell": {"a": 5.831, "b": 7.279, "c": 9.86}, "sites": [["Ba", "4a", 0.0126, 0.0859, 0.419], ["La", "4a", 0.0157, 0.2472, 0.8028], ["Al", "4a", 0.0174, 0.5271, 0.4161], ["O", "4a", 0.0053, 0.4154, 0.5753], ["O", "4a", 0.1177, 0.7496, 0.4492], ["O", "4a", 0.2414, 0.4359, 0.3159], ["O", "4a", 0.2409, 0.9874, 0.1726]], "relaxed_in": "r²SCAN", "starting_structure": "a calculated one from the Materials Project"}, "values": {"infrared_active_lines": 60, "strongest_line_cm-1": 728, "its_intensity_km_per_mol": 539, "total_intensity_km_per_mol": 5415, "highest_polar_longitudinal_frequency_cm-1": 808, "lines": [{"frequency_cm-1": 67, "symmetry": "A", "relative_intensity": null, "raman_active": true, "kinetic_energy": "Ba 69%, O 19%"}, {"frequency_cm-1": 78, "symmetry": "B1 (∥ c)", "relative_intensity": 0, "raman_active": true, "kinetic_energy": "Ba 57%, La 37%"}, {"frequency_cm-1": 79, "symmetry": "A", "relative_intensity": null, "raman_active": true, "kinetic_energy": "La 47%, Ba 40%"}, {"frequency_cm-1": 81, "symmetry": "B3 (∥ a)", "relative_intensity": 2, "raman_active": true, "kinetic_energy": "Ba 83%"}, {"frequency_cm-1": 82, "symmetry": "B1 (∥ c)", "relative_intensity": 0, "raman_active": true, "kinetic_energy": "Ba 85%"}, {"frequency_cm-1": 85, "symmetry": "B2 (∥ b)", "relative_intensity": 0, "raman_active": true, "kinetic_energy": "Ba 74%, La 19%"}, {"frequency_cm-1": 86, "symmetry": "A", "relative_intensity": null, "raman_active": true, "kinetic_energy": "Ba 88%"}, {"frequency_cm-1": 93, "symmetry": "B2 (∥ b)", "relative_intensity": 5, "raman_active": true, "kinetic_energy": "Ba 66%, La 19%"}, {"frequency_cm-1": 95, "symmetry": "B3 (∥ a)", "relative_intensity": 1, "raman_active": true, "kinetic_energy": "Ba 85%"}, {"frequency_cm-1": 102, "symmetry": "A", "relative_intensity": null, "raman_active": true, "kinetic_energy": "Ba 53%, La 43%"}, {"frequency_cm-1": 107, "symmetry": "A", "relative_intensity": null, "raman_active": true, "kinetic_energy": "La 86%"}, {"frequency_cm-1": 110, "symmetry": "B1 (∥ c)", "relative_intensity": 6, "raman_active": true, "kinetic_energy": "Ba 40%, La 29%, O 23%"}, {"frequency_cm-1": 111, "symmetry": "B3 (∥ a)", "relative_intensity": 17, "raman_active": true, "kinetic_energy": "Ba 59%, La 19%, O 18%"}, {"frequency_cm-1": 111, "symmetry": "B2 (∥ b)", "relative_intensity": 0, "raman_active": true, "kinetic_energy": "La 55%, Ba 34%"}, {"frequency_cm-1": 118, "symmetry": "B2 (∥ b)", "relative_intensity": 5, "raman_active": true, "kinetic_energy": "La 50%, O 27%, Ba 21%"}, {"frequency_cm-1": 121, "symmetry": "B1 (∥ c)", "relative_intensity": 15, "raman_active": true, "kinetic_energy": "Ba 56%, La 26%"}, {"frequency_cm-1": 123, "symmetry": "B2 (∥ b)", "relative_intensity": 2, "raman_active": true, "kinetic_energy": "O 50%, Ba 28%, La 21%"}, {"frequency_cm-1": 129, "symmetry": "A", "relative_intensity": null, "raman_active": true, "kinetic_energy": "O 61%, La 34%", "motion": "stretches La–O"}, {"frequency_cm-1": 132, "symmetry": "A", "relative_intensity": null, "raman_active": true, "kinetic_energy": "La 50%, O 30%"}, {"frequency_cm-1": 133, "symmetry": "B2 (∥ b)", "relative_intensity": 1, "raman_active": true, "kinetic_energy": "La 79%"}, {"frequency_cm-1": 133, "symmetry": "B3 (∥ a)", "relative_intensity": 4, "raman_active": true, "kinetic_energy": "La 62%, O 33%", "motion": "stretches La–O"}, {"frequency_cm-1": 154, "symmetry": "B3 (∥ a)", "relative_intensity": 9, "raman_active": true, "kinetic_energy": "O 48%, La 41%"}, {"frequency_cm-1": 156, "symmetry": "B3 (∥ a)", "relative_intensity": 0, "raman_active": true, "kinetic_energy": "O 84%", "motion": "turns AlO₄ groups"}, {"frequency_cm-1": 156, "symmetry": "B1 (∥ c)", "relative_intensity": 7, "raman_active": true, "kinetic_energy": "O 74%, La 17%", "motion": "stretches La–O"}, {"frequency_cm-1": 160, "symmetry": "A", "relative_intensity": null, "raman_active": true, "kinetic_energy": "O 74%"}, {"frequency_cm-1": 163, "symmetry": "B2 (∥ b)", "relative_intensity": 50, "raman_active": true, "kinetic_energy": "O 71%, Ba 16%"}, {"frequency_cm-1": 170, "symmetry": "B1 (∥ c)", "relative_intensity": 6, "raman_active": true, "kinetic_energy": "O 50%, La 47%", "motion": "stretches La–O"}, {"frequency_cm-1": 176, "symmetry": "B3 (∥ a)", "relative_intensity": 2, "raman_active": true, "kinetic_energy": "O 73%", "motion": "turns AlO₄ groups"}, {"frequency_cm-1": 178, "symmetry": "A", "relative_intensity": null, "raman_active": true, "kinetic_energy": "O 76%", "motion": "stretches La–O"}, {"frequency_cm-1": 181, "symmetry": "B2 (∥ b)", "relative_intensity": 94, "raman_active": true, "kinetic_energy": "O 70%", "motion": "shifts AlO₄ groups"}, {"frequency_cm-1": 189, "symmetry": "B1 (∥ c)", "relative_intensity": 50, "raman_active": true, "kinetic_energy": "O 61%, La 27%"}, {"frequency_cm-1": 193, "symmetry": "B1 (∥ c)", "relative_intensity": 51, "raman_active": true, "kinetic_energy": "O 73%, La 20%", "motion": "stretches La–O"}, {"frequency_cm-1": 199, "symmetry": "B3 (∥ a)", "relative_intensity": 84, "raman_active": true, "kinetic_energy": "La 46%, O 45%"}, {"frequency_cm-1": 204, "symmetry": "B1 (∥ c)", "relative_intensity": 9, "raman_active": true, "kinetic_energy": "O 64%, La 25%"}, {"frequency_cm-1": 211, "symmetry": "A", "relative_intensity": null, "raman_active": true, "kinetic_energy": "O 83%", "motion": "shifts AlO₄ groups"}, {"frequency_cm-1": 215, "symmetry": "B3 (∥ a)", "relative_intensity": 18, "raman_active": true, "kinetic_energy": "O 63%, La 33%", "motion": "stretches La–O"}, {"frequency_cm-1": 224, "symmetry": "A", "relative_intensity": null, "raman_active": true, "kinetic_energy": "O 73%, Al 20%", "motion": "shifts AlO₄ groups"}, {"frequency_cm-1": 227, "symmetry": "B1 (∥ c)", "relative_intensity": 17, "raman_active": true, "kinetic_energy": "O 64%, La 21%"}, {"frequency_cm-1": 229, "symmetry": "B2 (∥ b)", "relative_intensity": 0, "raman_active": true, "kinetic_energy": "O 87%", "motion": "turns AlO₄ groups"}, {"frequency_cm-1": 247, "symmetry": "B3 (∥ a)", "relative_intensity": 4, "raman_active": true, "kinetic_energy": "O 72%, Al 21%", "motion": "shifts AlO₄ groups"}, {"frequency_cm-1": 251, "symmetry": "B1 (∥ c)", "relative_intensity": 2, "raman_active": true, "kinetic_energy": "O 83%"}, {"frequency_cm-1": 252, "symmetry": "A", "relative_intensity": null, "raman_active": true, "kinetic_energy": "O 88%", "motion": "turns AlO₄ groups"}, {"frequency_cm-1": 263, "symmetry": "B2 (∥ b)", "relative_intensity": 0, "raman_active": true, "kinetic_energy": "O 87%", "motion": "turns AlO₄ groups"}, {"frequency_cm-1": 266, "symmetry": "B3 (∥ a)", "relative_intensity": 2, "raman_active": true, "kinetic_energy": "O 65%, Al 31%", "motion": "shifts AlO₄ groups"}, {"frequency_cm-1": 271, "symmetry": "B2 (∥ b)", "relative_intensity": 7, "raman_active": true, "kinetic_energy": "O 72%, Al 26%", "motion": "shifts AlO₄ groups"}, {"frequency_cm-1": 273, "symmetry": "A", "relative_intensity": null, "raman_active": true, "kinetic_energy": "O 95%", "motion": "bends AlO₄ groups"}, {"frequency_cm-1": 289, "symmetry": "B3 (∥ a)", "relative_intensity": 0, "raman_active": true, "kinetic_energy": "O 87%", "motion": "bends AlO₄ groups"}, {"frequency_cm-1": 317, "symmetry": "A", "relative_intensity": null, "raman_active": true, "kinetic_energy": "O 97%", "motion": "bends AlO₄ groups"}, {"frequency_cm-1": 317, "symmetry": "B2 (∥ b)", "relative_intensity": 2, "raman_active": true, "kinetic_energy": "O 89%", "motion": "bends AlO₄ groups"}, {"frequency_cm-1": 322, "symmetry": "B1 (∥ c)", "relative_intensity": 0, "raman_active": true, "kinetic_energy": "O 92%", "motion": "bends AlO₄ groups"}, {"frequency_cm-1": 363, "symmetry": "B3 (∥ a)", "relative_intensity": 1, "raman_active": true, "kinetic_energy": "O 93%", "motion": "bends AlO₄ groups"}, {"frequency_cm-1": 370, "symmetry": "B1 (∥ c)", "relative_intensity": 0, "raman_active": true, "kinetic_energy": "O 87%", "motion": "bends AlO₄ groups"}, {"frequency_cm-1": 374, "symmetry": "B2 (∥ b)", "relative_intensity": 1, "raman_active": true, "kinetic_energy": "O 85%", "motion": "bends AlO₄ groups"}, {"frequency_cm-1": 389, "symmetry": "A", "relative_intensity": null, "raman_active": true, "kinetic_energy": "O 67%, Al 31%", "motion": "bends AlO₄ groups"}, {"frequency_cm-1": 400, "symmetry": "B2 (∥ b)", "relative_intensity": 31, "raman_active": true, "kinetic_energy": "O 65%, Al 35%", "motion": "bends AlO₄ groups"}, {"frequency_cm-1": 404, "symmetry": "B3 (∥ a)", "relative_intensity": 18, "raman_active": true, "kinetic_energy": "O 66%, Al 32%", "motion": "bends AlO₄ groups"}, {"frequency_cm-1": 420, "symmetry": "B1 (∥ c)", "relative_intensity": 1, "raman_active": true, "kinetic_energy": "O 75%, Al 23%", "motion": "bends AlO₄ groups"}, {"frequency_cm-1": 427, "symmetry": "A", "relative_intensity": null, "raman_active": true, "kinetic_energy": "O 69%, Al 31%", "motion": "bends AlO₄ groups"}, {"frequency_cm-1": 434, "symmetry": "B1 (∥ c)", "relative_intensity": 18, "raman_active": true, "kinetic_energy": "O 61%, Al 37%", "motion": "bends AlO₄ groups"}, {"frequency_cm-1": 442, "symmetry": "B3 (∥ a)", "relative_intensity": 0, "raman_active": true, "kinetic_energy": "O 75%, Al 22%", "motion": "bends AlO₄ groups"}, {"frequency_cm-1": 448, "symmetry": "B2 (∥ b)", "relative_intensity": 0, "raman_active": true, "kinetic_energy": "O 81%, Al 19%", "motion": "bends AlO₄ groups"}, {"frequency_cm-1": 458, "symmetry": "A", "relative_intensity": null, "raman_active": true, "kinetic_energy": "O 70%, Al 27%", "motion": "bends AlO₄ groups"}, {"frequency_cm-1": 464, "symmetry": "B2 (∥ b)", "relative_intensity": 8, "raman_active": true, "kinetic_energy": "O 78%, Al 21%", "motion": "bends AlO₄ groups"}, {"frequency_cm-1": 467, "symmetry": "B3 (∥ a)", "relative_intensity": 10, "raman_active": true, "kinetic_energy": "O 77%, Al 20%", "motion": "bends AlO₄ groups"}, {"frequency_cm-1": 483, "symmetry": "B1 (∥ c)", "relative_intensity": 19, "raman_active": true, "kinetic_energy": "O 72%, Al 26%", "motion": "bends AlO₄ groups"}, {"frequency_cm-1": 677, "symmetry": "B3 (∥ a)", "relative_intensity": 73, "raman_active": true, "kinetic_energy": "O 74%, Al 26%", "motion": "stretches Al–O"}, {"frequency_cm-1": 682, "symmetry": "B1 (∥ c)", "relative_intensity": 11, "raman_active": true, "kinetic_energy": "O 62%, Al 38%", "motion": "stretches Al–O antisymmetrically"}, {"frequency_cm-1": 684, "symmetry": "B2 (∥ b)", "relative_intensity": 40, "raman_active": true, "kinetic_energy": "O 66%, Al 34%", "motion": "stretches Al–O antisymmetrically"}, {"frequency_cm-1": 684, "symmetry": "A", "relative_intensity": null, "raman_active": true, "kinetic_energy": "O 68%, Al 32%", "motion": "stretches Al–O antisymmetrically"}, {"frequency_cm-1": 694, "symmetry": "B2 (∥ b)", "relative_intensity": 37, "raman_active": true, "kinetic_energy": "O 88%", "motion": "stretches Al–O"}, {"frequency_cm-1": 697, "symmetry": "A", "relative_intensity": null, "raman_active": true, "kinetic_energy": "O 59%, Al 41%", "motion": "stretches Al–O antisymmetrically"}, {"frequency_cm-1": 701, "symmetry": "B1 (∥ c)", "relative_intensity": 22, "raman_active": true, "kinetic_energy": "O 84%, Al 16%", "motion": "stretches Al–O"}, {"frequency_cm-1": 716, "symmetry": "B3 (∥ a)", "relative_intensity": 2, "raman_active": true, "kinetic_energy": "O 59%, Al 40%", "motion": "stretches Al–O antisymmetrically"}, {"frequency_cm-1": 720, "symmetry": "A", "relative_intensity": null, "raman_active": true, "kinetic_energy": "O 86%", "motion": "stretches Al–O"}, {"frequency_cm-1": 728, "symmetry": "B1 (∥ c)", "relative_intensity": 100, "raman_active": true, "kinetic_energy": "O 70%, Al 30%", "motion": "stretches Al–O antisymmetrically"}, {"frequency_cm-1": 733, "symmetry": "B3 (∥ a)", "relative_intensity": 74, "raman_active": true, "kinetic_energy": "O 78%, Al 22%", "motion": "stretches Al–O"}, {"frequency_cm-1": 753, "symmetry": "B2 (∥ b)", "relative_intensity": 53, "raman_active": true, "kinetic_energy": "O 63%, Al 37%", "motion": "stretches Al–O antisymmetrically"}, {"frequency_cm-1": 753, "symmetry": "A", "relative_intensity": null, "raman_active": true, "kinetic_energy": "O 57%, Al 43%", "motion": "stretches Al–O antisymmetrically"}, {"frequency_cm-1": 761, "symmetry": "B1 (∥ c)", "relative_intensity": 3, "raman_active": true, "kinetic_energy": "O 61%, Al 39%", "motion": "stretches Al–O antisymmetrically"}, {"frequency_cm-1": 772, "symmetry": "B3 (∥ a)", "relative_intensity": 5, "raman_active": true, "kinetic_energy": "O 60%, Al 40%", "motion": "stretches Al–O antisymmetrically"}, {"frequency_cm-1": 792, "symmetry": "B2 (∥ b)", "relative_intensity": 3, "raman_active": true, "kinetic_energy": "O 62%, Al 38%", "motion": "stretches Al–O antisymmetrically"}]}, "ground_state": {"method": "r²SCAN", "program": "dft", "energy_above_hull_meV_per_atom": 0, "magnetic_order": "none"}, "notes_on_the_results": {"notes": ["The second strongest line, at 181 cm⁻¹, is 94% as strong as the strongest, so a small error could make them change places.", "The Born charges, as means over directions and each element's atoms, are 2.72 for Ba, 4.08 for La, 2.60 for Al and −2.35 for O. A line's dipole needn't follow from the mean Born charges, since their principal values run from −3.07 to −1.74 for O."]}, "run_times": {"this_property": ["r²SCAN DFPT Γ-point phonons, permittivity and Born charges with their ground state (28 atoms, 24 k-points, further k-points of its own for the field's response): 97 s on 16 vCPUs (AMD EPYC)."]}}